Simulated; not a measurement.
{"subject": "Diffusion of one Au adatom on Si(100)-(2×1), with one OH and one H on each dimer, and every OH on the same side of the row", "series": ["Adatoms on Si(100)-(2×1), with one OH and one H on each dimer, and every OH on the same side of the row, in which the adatom changes"], "substrate": "The cell has H₂₄O₄Si₅₆ and one adatom, in 10.87 × 10.87 Å at 90°, and is 26.5 Å high. The slab was cut from the bulk crystal, with 7 atomic layers and an H-capped back. The lowest 2 layers and their H are held. The best arrangements from annealing with the learned potential PET-MAD-S were at most 0.01 eV lower in DFT. Its lattice constants are r²SCAN+rVV10's. The clean slab was relaxed in each semilocal method, also from one random shake, which found nothing lower by over 0.02 eV.", "method": {"r²SCAN+rVV10": "Plane-wave PAW in the DFT code, with a cutoff of 570 eV (the middle of a smooth one), 2 × 2 k-points shifted off Γ, Gaussian smearing of 0.01 eV extrapolated to zero, and a dipole correction. Spin is collinear, with a free moment. Each site and saddle is converged to 0.03 eV/Å on DFT's own forces, and each saddle's DFT curvature along its path is negative or nearly zero, unless a doubt says otherwise. Forces had an SCF tolerance of 1e-6 eV an atom, which is looser than the default. Each energy had the default, and the program's search for lower electronic states.", "rev-vdW-DF2": "Converged in the same way in the same cell, with a cutoff of 510 eV. r²SCAN+rVV10's points didn't give its barriers, so it had a search of its own, from those paths.", "PBEsol": "Converged in the same way in the same cell, with a cutoff of 510 eV. r²SCAN+rVV10's points didn't give its barriers, so it had a search of its own, from those paths.", "HSE06+D3(BJ)": "Single points on r²SCAN+rVV10's structures, at 510 eV, with the search for lower electronic states. D3 has its published weights, under which its coefficients can jump along a path, so the barriers are HSE06's without it. Only each route's highest saddle was repeated.", "search": "The learned potential PET-MAD-S v1.6.0, corrected to this case's 354 r²SCAN+rVV10 points, proposed the structures. From 25 unlike places it found 36 sites and traced 204 paths between sites. Exchange with the surface's atoms isn't covered. Every energy here is DFT's, but which sites a saddle joins, and the stability of each point in other directions, rest on that corrected potential. Two uncorrected potentials also relaxed starts on and between the surface's caps. DFT tried 4 proposals of theirs, which gave a site under the lowest until then. Routes that stop at a minimum beneath the surface weren't sought.", "left_out": "The energies have no zero-point or thermal part, and no spin–orbit coupling. The cell is neutral, and the surface has no defects but those named."}, "known_errors": ["Against 87 measured barriers on flat faces, mostly of metals, r²SCAN+rVV10's median error is 26% (0.08 eV), more often too high than too low, which misses our mark of 20%. Between cases that share an adatom or a substrate and differ by over 0.1 eV, it has the right order in 169 of 186 pairs, with a mean error of 47% of the mean difference. The measurements have errors too, and those of different laboratories sometimes differ severalfold. Only 9 of them aren't on metals (Ge(001), Si(001), TiO2(110), graphene), and there the median error is 31% (0.09 eV), or 26% in PBEsol.", "Against 26 measured adsorption energies of metal atoms, nearly all on metals, r²SCAN+rVV10's median error is 26% (0.53 eV; always guessing the measured median gives 15%), and it binds too strongly in 21. That misses our mark of 10%.", "A harder search from other starts, begun on another potential, was made for 19 random cases of this sort (4 slower ones, on the less symmetric faces above all, had not ended, and may do worse). It changed 1 of 18 barriers by over 0.03 eV (+0.12 eV), and 3 more had a value in only one of the searches. Rearranged structures are only met by chance, and it met one over 0.1 eV below the usual search's lowest in 4 of those cases. In one its lowest site was 0.1 eV (3%) lower.", "Thicker or wider slabs of this sort weren't tried with an adatom."], "meanings": "An adsorption energy is from the clean slab and the free atom, and is negative where the atom binds. A barrier for hopping is the highest saddle on the lowest route that was found from the adatom's lowest site to a copy of it, less that site's energy. A structure counts as rearranged, and not as a site, if an atom of the slab has left its place, or if the adatom lies over 2 Å below where it would touch the slab from above (by covalent radii). The capping O isn't counted in that height, so a site may lie between the caps or under them. At a site no such O has come off the slab. Hydrogen isn't counted in that height, and at a site the hydrogens may have turned, and one may have left its atom, by up to 4.2 Å.", "doubts": ["Some of these results are doubtful; see the notes after them."], "energies_eV": {"barrier for hopping, in the easiest direction": {"r²SCAN+rVV10": 0.845, "HSE06": 0.78}, "adsorption energy": {"r²SCAN+rVV10": -2.438, "rev-vdW-DF2": -2.163, "PBEsol": -2.316, "HSE06+D3(BJ)": -2.074}, "adsorption energy in a structure with a surface bond to H opened": {"r²SCAN+rVV10": -2.013, "rev-vdW-DF2": -1.706, "PBEsol": -2.157}}, "not_found": ["rev-vdW-DF2 has no barrier for hopping in the easiest direction, as its search ended with no route whose site and highest saddle it had both matched to converged ones.", "PBEsol has no barrier for hopping in the easiest direction, as its search ended at its limit of paths or time with no route for that.", "r²SCAN+rVV10 has no barrier for hopping in any other direction, as it didn't converge on a saddle at the top of the path."], "agreement_between_methods": ["The barrier for hopping spans 0.065 eV among these 2 methods, or 8% of their mean size.", "The adsorption energy spans 0.364 eV among these 4 methods, or 16% of their mean size.", "The adsorption energy in a structure with a surface bond to H opened spans 0.451 eV among these 3 methods, or 23% of their mean size.", "They agree on the sign of each energy that more than one of them gives."], "rates_per_second": {"about": "At 25, 100, 250 and 400 °C, for crossing one copy of that saddle from the site that its barrier counts from, by transition-state theory with no tunnelling or recrossing. The prefactors haven't been checked against measurements, and an error of 0.1 eV in a barrier changes a rate 49-fold at 25 °C and 5.6-fold at 400 °C.", "hopping, in the easiest direction": {"prefactor": "6.2e12, 7.8e12, 1.1e13, 1.4e13 (assumed to be kT/h, so these rates may be tenfold off or more)", "r²SCAN+rVV10": "3.2e-2, 3.0e1, 7.9e4, 6.6e6", "HSE06": "4.1e-1, 2.3e2, 3.3e5, 2.0e7", "fastest_over_slowest": "13, 7.5, 4.2, 3.1"}}, "routes_in_r²SCAN+rVV10": {"barrier for hopping, in the easiest direction": "The route runs along the dimer rows. On the corrected potential the route has 3 moves, of 0.0, 3.8 and 0.0 Å, and advances by (-2.7, -2.7) Å. A move of under 0.3 Å is the surface's own rearrangement, such as a dimer's flip."}, "sites_and_saddles_in_r²SCAN+rVV10": {"lowest site": {"nearest_neighbours_A": "1 Si at 2.35, 1 Si at 2.36", "height_over_the_clean_slab's_outermost_atom_A": -0.69, "most_displaced_atom_of_the_slab_but_any_H_that_keeps_its_bond": "O, by 1.72 Å, with its neighbours 1 H at 0.96, 1 Si at 1.66 Å", "adatom's_Bader_charge_e": -0.88, "adatom's_Hirshfeld_moment_muB": 0.31, "cell's_moment_muB": 1.0, "highest_filled_and_lowest_empty_level_at_the_sampled_k_points_from_the_vacuum_eV": {"r²SCAN+rVV10": [-4.66, -3.89], "HSE06+D3(BJ)": [-4.88, -3.75]}, "atoms_around_the_adatom_A": "Au 0.00 0.00 0.00; Si -1.40 1.43 -1.22; Si 1.43 -1.42 -1.23; H 2.34 -2.33 -0.46; O -2.35 2.53 -0.41; Si -2.69 -0.04 -2.54; Si -0.03 -2.69 -2.54; Si 2.70 0.04 -2.55; Si 0.06 2.71 -2.55; H -3.07 2.18 0.11; H 0.98 3.58 0.75"}, "saddle of the hop in the easiest direction": {"energy_over_the_lowest_site_eV": 0.845, "nearest_neighbours_A": "1 Si at 2.52, 1 Si at 2.53, 1 H at 2.82, 1 Si at 2.83, 1 H at 2.84, 1 Si at 2.86", "height_over_the_clean_slab's_outermost_atom_A": -0.65, "most_displaced_atom_of_the_slab_but_any_H_that_keeps_its_bond": "O, by 0.64 Å", "adatom's_Bader_charge_e": -0.48, "adatom's_Hirshfeld_moment_muB": 0.37, "cell's_moment_muB": 1.0, "highest_filled_and_lowest_empty_level_at_the_sampled_k_points_from_the_vacuum_eV": {"r²SCAN+rVV10": [-4.73, -4.29], "HSE06+D3(BJ)": [-4.77, -4.09]}, "adatom's_rough_share_of_the_motion_along_the_path": 0.24, "atoms_around_the_adatom_A": "Au 0.00 0.00 0.00; Si 0.29 2.17 -1.26; Si 2.15 0.26 -1.30; H -2.69 -0.12 0.84; Si -0.65 -2.41 -1.34; H 2.84 -0.18 -0.04; Si -2.43 -0.71 -1.33; H -0.30 -2.92 0.02; O -0.08 3.04 0.10; Si -1.49 1.15 -2.49; Si 1.16 -1.49 -2.55; O -3.22 -0.51 0.14; H 0.53 3.76 0.29; Si -0.16 -0.15 -3.98"}, "other site 1": {"energy_over_the_lowest_site_eV": 0.107, "nearest_neighbours_A": "1 Si at 2.35, 1 Si at 2.36", "height_over_the_clean_slab's_outermost_atom_A": -0.69, "most_displaced_atom_of_the_slab_but_any_H_that_keeps_its_bond": "O, by 1.75 Å, with its neighbours 1 H at 0.96, 1 Si at 1.66 Å", "adatom's_Bader_charge_e": -0.88, "adatom's_Hirshfeld_moment_muB": 0.31, "cell's_moment_muB": 1.0, "highest_filled_and_lowest_empty_level_at_the_sampled_k_points_from_the_vacuum_eV": {"r²SCAN+rVV10": [-4.76, -3.99]}, "atoms_around_the_adatom_A": "Au 0.00 0.00 0.00; Si -1.39 1.44 -1.23; Si 1.43 -1.42 -1.23; H 2.34 -2.33 -0.46; O -2.27 2.61 -0.44; Si -2.70 -0.04 -2.52; Si -0.02 -2.69 -2.55; Si 2.71 0.04 -2.54; Si 0.07 2.69 -2.58; H -3.04 2.33 0.08; H -3.49 -1.41 0.87; O 1.45 3.85 0.28"}, "other site 2": {"energy_over_the_lowest_site_eV": 0.445, "nearest_neighbours_A": "1 H at 1.63, 1 Si at 2.38, 1 Si at 2.52", "height_over_the_clean_slab's_outermost_atom_A": -0.99, "most_displaced_atom_of_the_slab_but_any_H_that_keeps_its_bond": "H, by 2.66 Å, with its neighbours 1 Au at 1.63 Å", "adatom's_Bader_charge_e": -0.41, "adatom's_Hirshfeld_moment_muB": 0.15, "cell's_moment_muB": 1.0, "highest_filled_and_lowest_empty_level_at_the_sampled_k_points_from_the_vacuum_eV": {"r²SCAN+rVV10": [-5.04, -4.39]}, "atoms_around_the_adatom_A": "Au 0.00 0.00 0.00; H 0.88 -0.60 1.23; Si -2.08 0.28 -1.12; Si -0.07 1.20 -2.21; H 1.09 -2.32 0.82; H 1.19 2.72 0.38; Si 0.81 3.05 -1.03; O 1.31 -3.24 0.58; Si 1.30 -0.25 -3.49; Si 2.70 -1.66 -2.18; Si -2.89 -1.55 -2.28; Si 1.77 -3.48 -0.99; O 4.08 -0.23 0.52"}, "structure with a surface bond to H opened": {"found": "Apart from the search, by a relaxation that began with the atom inside such a bond. Here one Si–H bond has gone from 1.49 to 3.94 Å, with that H 1.64 Å from the adatom. Any other method relaxed this structure.", "nearest_neighbours_A": "1 H at 1.64, 1 Si at 2.39, 1 Si at 2.51", "height_over_the_clean_slab's_outermost_atom_A": -1.02, "most_displaced_atom_of_the_slab_but_any_H_that_keeps_its_bond": "H, by 2.82 Å, with its neighbours 1 Au at 1.64 Å", "adatom's_Hirshfeld_moment_muB": 0.14, "atoms_around_the_adatom_A": "Au 0.00 0.00 0.00; H 0.53 -1.03 1.16; Si -0.24 2.12 -1.08; Si -1.18 0.12 -2.21; H 2.34 -1.03 0.83; H -2.69 -1.12 0.40; H 0.35 -3.12 0.83; Si -3.02 -0.73 -1.01; O 3.18 -1.46 0.63; Si 0.28 -1.24 -3.49; Si 1.70 -2.63 -2.21; Si 3.50 -1.74 -0.96; Si 1.58 2.96 -2.25; O 0.24 -4.03 0.54"}}, "in_the_other_searches": {"rev-vdW-DF2": {"lowest site": {"nearest_neighbours_A": "1 Si at 2.37, 1 Si at 2.38", "size_of_the_adatom's_moment_muB": 0.3}}, "PBEsol": {"lowest site": {"nearest_neighbours_A": "2 Si at 2.35", "size_of_the_adatom's_moment_muB": 0.29}}}, "clean_surface": {"band_edges_on_a_Γ_centred_2x2_mesh_from_the_vacuum_eV": {"r²SCAN+rVV10": [-4.86, -3.55], "HSE06+D3(BJ)": [-5.15, -3.41]}, "the_same_at_the_k_points_of_the_adatom's_runs,_which_can_miss_the_edges": {"r²SCAN+rVV10": [-4.92, -3.38], "HSE06+D3(BJ)": [-5.21, -3.23]}}, "free_atom": {"moment_muB": {"r²SCAN+rVV10": 1.0, "rev-vdW-DF2": 1.0, "PBEsol": 1.0, "HSE06+D3(BJ)": 1.0}}, "notes_on_the_results": {"doubts": ["The search's lowest site opens no bond of the surface's caps. A separate start, with the atom inside one of the surface's bonds to H, ended with one Si–H bond open, 0.43 eV higher in r²SCAN+rVV10. That is only a local minimum, and other such structures, which can be far lower, weren't sought.", "The search in r²SCAN+rVV10, rev-vdW-DF2 and PBEsol stopped at its limit of paths or time, with rival routes untraced, so a barrier may be too high, and the direction that is called the easiest is only the easiest that was found."]}, "run_times": ["r²SCAN+rVV10 relaxation of a clean slab (84 atoms): 84 s on 16 vCPUs (AMD EPYC).", "search for sites and paths on the learned potential PET-MAD-S v1.6.0 (85 atoms): 2,247 s on 8 vCPUs (AMD EPYC).", "r²SCAN+rVV10 single points that steer the search in the DFT code, 76 runs (85 atoms): 29 to 260 s each on 16 vCPUs (AMD EPYC, AMD EPYC 9755, Intel Xeon, Intel Xeon 6975P-C, Intel Xeon Platinum 8375C).", "search for sites and paths on the learned potential PET-MAD-S v1.6.0, corrected to the DFT points so far, 20 runs (85 atoms): 2,437 to 14,276 s each on 16 vCPUs (AMD EPYC, Intel Xeon).", "r²SCAN+rVV10 points that settle a minimum, and its search for lower states, in the DFT code, 9 runs (85 atoms): 144 to 1,034 s each on 16 vCPUs (AMD EPYC, Intel Xeon).", "r²SCAN+rVV10 points that settle a saddle, and its search for lower states, in the DFT code, 9 runs (85 atoms): 292 to 1,285 s each on 16 vCPUs (AMD EPYC, Intel Xeon).", "search for sites between the caps, on the learned potential PET-MAD-S v1.6.0 (85 atoms): 157 s on 16 vCPUs (Intel Xeon).", "search for sites between the caps, on the learned potential PET-OMat-S v1.0.0 (85 atoms): 152 s on 16 vCPUs (AMD EPYC).", "r²SCAN+rVV10 single points that steer the search in the DFT code, 41 runs (85 atoms): 10 to 23 s each on one H100.", "r²SCAN+rVV10 points that settle a saddle, and its search for lower states, in the DFT code, 6 runs (85 atoms): 26 to 88 s each on one H100.", "r²SCAN+rVV10 points that settle a minimum, and its search for lower states, in the DFT code, 4 runs (85 atoms): 42 to 84 s each on one H100.", "r²SCAN+rVV10 single point of a clean slab, with the search for lower states, in the DFT code (84 atoms): 50 s on 16 vCPUs (AMD EPYC).", "r²SCAN+rVV10 states of a free atom in the DFT code (1 atoms): 41 s on 8 vCPUs (AMD EPYC).", "r²SCAN+rVV10 single point of a clean slab, for its band edges, in the DFT code (84 atoms): 11 s on one H200.", "rev-vdW-DF2 relaxation of a clean slab, 2 runs (84 atoms): 27 to 84 s each on 16 vCPUs (AMD EPYC).", "rev-vdW-DF2 points that settle a minimum, and its search for lower states, in the DFT code, 7 runs (85 atoms): 45 to 123 s each on one H100.", "PBEsol relaxation of a clean slab, 2 runs (84 atoms): 25 to 59 s each on 16 vCPUs (AMD EPYC, Intel Xeon).", "PBEsol points that settle a minimum, and its search for lower states, in the DFT code, 7 runs (85 atoms): 36 to 134 s each on one H100.", "rev-vdW-DF2 single point of a clean slab, with the search for lower states, in the DFT code (84 atoms): 55 s on 16 vCPUs (AMD EPYC).", "rev-vdW-DF2 states of a free atom in the DFT code (1 atoms): 26 s on 8 vCPUs (AMD EPYC).", "rev-vdW-DF2 points that settle a saddle, and its search for lower states, in the DFT code, 4 runs (85 atoms): 28 to 96 s each on one H100.", "search for sites and paths on the learned potential PET-OMat-S v1.0.0, corrected to the DFT points so far (85 atoms): 8,965 s on 16 vCPUs (Intel Xeon).", "rev-vdW-DF2 single points that steer the search in the DFT code, 22 runs (85 atoms): 10 to 31 s each on one H100.", "PBEsol single point of a clean slab, with the search for lower states, in the DFT code (84 atoms): 62 s on 16 vCPUs (AMD EPYC).", "PBEsol states of a free atom in the DFT code (1 atoms): 11 s on 8 vCPUs (AMD EPYC).", "PBEsol points that settle a saddle, and its search for lower states, in the DFT code, 11 runs (85 atoms): 23 to 124 s each on one H100.", "search for sites and paths on the learned potential PET-OMAD-S v1.0.0, corrected to the DFT points so far, 4 runs (85 atoms): 5,508 to 8,710 s each on 16 vCPUs (AMD EPYC, Intel Xeon).", "PBEsol single points that steer the search in the DFT code, 31 runs (85 atoms): 9 to 25 s each on one H100.", "HSE06+D3(BJ) single point of a clean slab, with the search for lower states, in the DFT code (84 atoms): 31 s on one H100.", "HSE06+D3(BJ) states of a free atom in the DFT code (1 atoms): 36 s on 8 vCPUs (AMD EPYC).", "HSE06+D3(BJ) single point of a clean slab, for its band edges, in the DFT code (84 atoms): 13 s on one H100.", "HSE06+D3(BJ) single points, with the search for lower states, in the DFT code (85 atoms): 56 s on one H100."]}